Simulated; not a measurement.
{"formula": "La6Ag3Al", "space_group": "P2_1/m", "property": "orbital make-up of the electronic states", "method": {"name": "r²SCAN, with Löwdin's projections of the states", "program": "our DFT code", "known_error": "In our tests on 61 crystals, our DFT code and VASP agreed within 0.05 eV on a centre and 1 point on a share nine times in ten, but another choice of orbitals often changes a share by 10 to 60% of itself, and typically moves a centre by 0.1 eV, or by 0.3 for an early metal's d and 0.7 for a metal's p."}, "notes": ["Our DFT code projects the states on free atoms' orbitals, made orthogonal by Löwdin's method, and our own script averages over energy, so counts and shares are approximate.", "A shell's centre is the mean energy of the middle 80% of its filled states, over all its element's atoms, and its marks are the means around their 10% and 90% points. Its count includes its share of the bonds, so a formally empty shell has one too.", "Energies are from the Fermi level, and states are counted down to −12 eV, or −17 for La 5d and Al 3p. A shell may have gaps between its marks, so its centre is a mean and needn't be a level. Weight in a distant band can pull a mark far out, and the centre too.", "Densities of states are of both spins, and are converged to about 5%, except beside narrow peaks and in dips. Those at the Fermi level are averaged over about 0.1 eV, so beside a steep edge they take in its tail.", "The rest of the states lies in shells that aren't named, such as most elements' outer s, or in no orbital, as between the atoms. Most metals' empty p shells aren't projected on, so their neighbours' counts and shares take in part of that weight.", "The d shell of La is wide enough to take in part of the neighbours' states, so its weight in the filled states and at the Fermi level can be too high.", "The f shell of La is empty in the free atom, so its count is mixed in from other states, and its weight in the filled states and at the Fermi level depends much on the projection."], "values": {"filled_shells": {"La 5d": {"electrons_per_atom": 2.3, "centre_eV": -1.36, "lower_mark_eV": -4.2, "upper_mark_eV": -0.2}, "La 4f": {"electrons_per_atom": 0.1, "centre_eV": -1.11, "lower_mark_eV": -4.6, "upper_mark_eV": -0.1}, "Ag 4d": {"electrons_per_atom": 9.7, "centre_eV": -5.07, "lower_mark_eV": -5.5, "upper_mark_eV": -4.8}, "Al 3p": {"electrons_per_atom": 2.1, "centre_eV": -1.28, "lower_mark_eV": -2.2, "upper_mark_eV": -0.4}}, "states_at_the_fermi_level_per_eV_per_atom": 0.93, "mean_states_per_eV_per_atom_in_ranges_from_the_fermi_level": {"−1.5 to 0 eV": 0.87, "−0.3 to 0 eV": 0.94, "0 to 0.3 eV": 0.91, "0 to 1.5 eV": 1.27}, "shares_at_the_fermi_level_percent": {"La 5d": 72, "La 4f": 8, "Al 3p": 4, "Ag 4d": 2, "the rest": 14}, "states_at_the_fermi_level_per_eV_per_atom_of_its_element": {"La 5d": 1.12, "La 4f": 0.12, "Ag 4d": 0.06, "Al 3p": 0.36}}, "structure": {"cell": {"a": 9.649, "b": 5.257, "c": 11.964, "beta": 103.21}, "sites": [["La", "2e", 0.014, 0.25, 0.0991], ["La", "2e", 0.146, 0.25, 0.6966], ["La", "2e", 0.355, 0.25, 0.3508], ["La", "2e", 0.6098, 0.25, 0.1591], ["La", "2e", 0.627, 0.25, 0.8911], ["La", "2e", 0.7518, 0.25, 0.4973], ["Ag", "2e", 0.0323, 0.25, 0.3774], ["Ag", "2e", 0.2741, 0.25, 0.966], ["Ag", "2e", 0.8621, 0.25, 0.7634], ["Al", "2e", 0.4476, 0.25, 0.6307]], "relaxed_in": "r²SCAN", "starting_structure": "a calculated one from the Alexandria database"}, "ground_state": {"method": "r²SCAN", "program": "our DFT code", "energy_above_hull_meV_per_atom": 42, "magnetic_order": "none"}, "notes_on_the_results": {"notes": ["Within 1.5 eV of the Fermi level the density of states, per eV and atom and averaged over about 0.1 eV, is highest (2.24) at the upper end of that range. Within 1.5 eV of the Fermi level it is lowest (0.61) at −1.15 eV."]}, "run_times": {"this_property": ["Our DFT code, r²SCAN single point with density of states (20 atoms, 84 k-points, 546-point k-mesh for the density of states): 2.6 min on 16 vCPUs (Intel Xeon)."]}}